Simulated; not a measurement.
{"material": "amorphous Zr₆₈Ta₂₂Al₁₀ oxide", "family": "amorphous high-κ oxides", "design": {"base": "Zr", "second": "Al", "second_percent": 10, "third": "Ta", "third_percent": 22, "fourth": null, "fourth_percent": 0, "nitrogen": 0}, "nominal_atomic_percent": {"Al": 3.27, "O": 67.32, "Ta": 7.19, "Zr": 22.22}, "method": "One cell of this glass, which learned potentials quenched from the melt and DFT then relaxed. One cell's values scatter about the glass's. Springs kept the hot anions from pairing. So fast a quench leaves more disorder than a real glass has, and the composition may really crystallise or unmix. VASP then calculated the cells in r²SCAN+rVV10 at one k-point, without spin. A cell counts as relaxed if no force is over 0.15 eV/Å. A learned potential proposes how the ions follow a strain or a field, and directions in which it slides are pinned. That can leave one cell's modulus a fifth too high. The moduli are Voigt's averages, an upper bound. Neighbours are counted within 1.32 times the cation's usual distance to its three nearest anions, and their means are over the cations. The mean bond length averages each kind of bond's median. The formation energy is from the elements' crystals and molecules, whose runs had their own cutoff and k-meshes, with no correction. The electrons' responses are plain r²SCAN's. The spectrum is of independent electrons on a finer mesh, with the empty bands raised by HSE06's shift. Tauc's line is fitted where α is 30,000 to 200,000 per cm, and no gap is given where it ends well below the cells' lowest transitions. The index is at 633 nm, from ε∞ in a finite field, with that spectrum's dispersion.", "check_against_measurements": {"summary": "Against measurements on dense films and bulk glasses of oxides and oxynitrides, this method's mean error, and its root-mean-square error in a change, were: density 1% low and 5% (45 cases); Young's modulus 18% low and 21% (29 cases); index 1% high and 3% (34 cases); dielectric constant κ 3% low and 37% (76 cases); Tauc gap 13% low and 23% (31 cases, and 1 with no value). Over amorphous materials of all sorts, they were 1% high and 2% for 50 bond lengths, and 1% high and 13% for 53 coordination numbers. No formation energy or thermal conductivity was compared.", "properties": {"density": {"bar": "met", "least_change_taken_as_resolved": "12%"}, "Young's modulus": {"bar": "missed, with an error in a change of 21% (23% among films), against a bar of 11% and 64% for predicting no change", "least_change_taken_as_resolved": "26%"}, "refractive index": {"bar": "missed, with an error in a change of 4.1% among films, against a bar of 3.5% and 19% for predicting no change", "least_change_taken_as_resolved": "7%"}, "dielectric constant κ": {"bar": "missed, with an error in a change of 37% (45% among films), against a bar of 15% and 90% for predicting no change", "least_change_taken_as_resolved": "57%"}, "Tauc gap": {"bar": "missed, with an error in a change of 23%, against a bar of 9% and 39% for predicting no change", "least_change_taken_as_resolved": "26%"}, "mean bond length": {"bar": "missed, with an error in a change of 2.7% among films, against a bar of 2% and 22% for predicting no change", "least_change_taken_as_resolved": "4%"}, "mean coordination number": {"bar": "missed, with an error in a change of 13% (15% among films), against a bar of 10% and 69% for predicting no change", "least_change_taken_as_resolved": "17%"}}}, "known_limit": "In the comparison with measurements, five of nine films with much La or Zr had a calculated κ of 1.6 to 1.8 times the measured one, though two of LaLuO₃ had a third too little. So a rise in κ that comes from adding either may not be real.", "atoms_in_the_cell": {"Al": 3, "O": 66, "Ta": 7, "Zr": 22}, "density_g_per_cm3": 6.311, "mean_coordination": 6.594, "mean_bond_length_angstrom": 2.093, "formation_energy_ev_per_atom": -3.496, "failures": ["It gave no elastic constants. They came out unstable, which this method's noise can cause."], "structure_from_the_learned_potential": {"cubic_cell_side_angstrom": 10.546, "positions_angstrom": {"Al": [[8.89, 1.577, 2.748], [5.314, 3.553, 1.751], [5.8, 0.675, 2.534]], "O": [[8.087, 10.366, 6.005], [3.718, 3.046, 1.09], [4.855, 7.402, 0.697], [7.437, 6.838, 1.729], [0.143, 0.413, 9.447], [9.75, 8.604, 8.506], [5.601, 4.721, 0.236], [7.58, 4.395, 6.372], [8.429, 1.77, 9.81], [6.508, 3.222, 8.591], [9.738, 0.523, 1.417], [1.912, 10.251, 0.753], [7.031, 8.283, 3.951], [4.396, 2.09, 9.053], [2.737, 3.443, 7.471], [6.09, 5.682, 4.75], [1.914, 5.897, 2.755], [7.001, 10.333, 8.888], [6.742, 6.991, 9.407], [0.02, 8.284, 0.405], [10.276, 3.433, 8.975], [6.121, 1.954, 1.119], [8.074, 8.808, 0.151], [1.098, 7.429, 5.256], [10.02, 6.27, 1.852], [3.979, 0.467, 2.194], [3.049, 5.61, 9.922], [1.442, 2.014, 1.7], [5.406, 10.513, 4.325], [1.802, 2.358, 9.618], [5.988, 9.501, 1.614], [3.552, 8.309, 5.895], [3.035, 0.674, 6.459], [9.285, 7.406, 5.689], [1.723, 8.337, 7.911], [0.014, 0.26, 6.945], [4.703, 10.444, 10.29], [4.535, 8.131, 8.684], [5.288, 2.37, 3.406], [4.894, 5.24, 7.962], [3.119, 5.41, 5.305], [4.335, 4.941, 2.579], [2.501, 8.088, 10.493], [2.571, 2.961, 4.239], [6.768, 4.316, 2.587], [1.124, 4.45, 0.672], [6.678, 7.731, 6.469], [1.936, 8.315, 2.539], [0.999, 5.291, 7.146], [8.524, 5.731, 4.049], [2.132, 0.014, 3.975], [0.646, 2.598, 6.209], [9.249, 3.047, 1.77], [8.787, 6.066, 7.761], [8.471, 5.024, 10.253], [5.168, 2.793, 6.003], [7.574, 0.4, 2.842], [10.207, 0.969, 3.811], [0.362, 6.299, 9.435], [9.827, 8.749, 3.149], [4.397, 7.855, 3.206], [2.58, 10.422, 8.812], [0.411, 4.798, 4.475], [8.209, 2.511, 4.303], [5.345, 10.013, 6.894], [8.588, 2.06, 7.315]], "Ta": [[1.701, 4.19, 5.597], [4.716, 3.406, 7.69], [3.687, 9.276, 7.454], [6.561, 9.438, 5.498], [1.106, 9.157, 9.62], [7.709, 6.275, 5.835], [4.933, 6.069, 9.76]], "Zr": [[0.177, 7.175, 7.18], [8.51, 4.952, 1.723], [10.465, 2.14, 0.264], [1.593, 1.384, 7.694], [3.681, 8.993, 1.572], [8.924, 0.259, 8.353], [10.251, 6.804, 3.867], [0.751, 10.2, 2.57], [6.343, 1.524, 9.766], [8.829, 7.086, 9.789], [3.185, 1.289, 0.237], [6.085, 8.882, 10.09], [2.878, 7.151, 4.353], [7.999, 9.013, 2.213], [2.349, 3.876, 2.304], [3.618, 1.12, 4.473], [9.565, 1.479, 5.604], [6.538, 3.578, 4.587], [8.421, 3.926, 8.324], [5.786, 6.412, 2.817], [1.324, 6.648, 0.895], [1.491, 4.52, 9.084]]}}, "structure_relaxed_by_dft": {"cubic_cell_side_angstrom": 10.508, "positions_angstrom": {"Al": [[8.855, 1.589, 2.79], [5.28, 3.574, 1.727], [5.774, 0.689, 2.518]], "O": [[8.071, 10.318, 5.999], [3.676, 3.044, 1.107], [4.865, 7.368, 0.714], [7.514, 6.875, 1.6], [0.132, 0.392, 9.457], [9.728, 8.574, 8.482], [5.556, 4.701, 0.194], [7.513, 4.397, 6.343], [8.386, 1.682, 9.83], [6.479, 3.207, 8.541], [9.631, 0.435, 1.476], [1.895, 10.202, 0.754], [7.064, 8.27, 3.884], [4.364, 2.079, 9.028], [2.709, 3.419, 7.458], [6.067, 5.709, 4.69], [1.969, 5.882, 2.721], [6.895, 10.321, 8.783], [6.712, 6.961, 9.367], [0.0, 8.247, 0.433], [10.22, 3.386, 8.965], [6.063, 1.956, 1.111], [8.072, 8.892, 0.034], [1.117, 7.342, 5.249], [10.031, 6.234, 1.869], [3.96, 0.458, 2.184], [3.01, 5.593, 9.903], [1.394, 1.964, 1.724], [5.378, 10.473, 4.284], [1.786, 2.34, 9.605], [6.027, 9.483, 1.584], [3.537, 8.266, 5.867], [3.041, 0.666, 6.474], [9.25, 7.395, 5.674], [1.723, 8.305, 7.881], [0.008, 0.237, 6.952], [4.661, 10.376, 10.254], [4.509, 8.086, 8.656], [5.268, 2.382, 3.378], [4.857, 5.228, 7.908], [3.122, 5.348, 5.32], [4.349, 4.963, 2.577], [2.506, 8.049, 10.457], [2.571, 2.937, 4.239], [6.757, 4.339, 2.532], [1.089, 4.407, 0.683], [6.63, 7.72, 6.433], [1.946, 8.301, 2.562], [0.946, 5.234, 7.119], [8.495, 5.694, 4.02], [2.138, 0.013, 4.025], [0.628, 2.575, 6.201], [9.206, 3.006, 1.764], [8.748, 6.055, 7.741], [8.447, 4.985, 10.216], [5.128, 2.768, 5.955], [7.527, 0.437, 2.886], [10.184, 0.991, 3.83], [0.356, 6.279, 9.399], [9.814, 8.728, 3.163], [4.422, 7.853, 3.207], [2.562, 10.376, 8.795], [0.436, 4.731, 4.363], [8.169, 2.532, 4.308], [5.331, 9.968, 6.829], [8.554, 2.049, 7.342]], "Ta": [[1.667, 4.159, 5.578], [4.686, 3.383, 7.651], [3.675, 9.257, 7.414], [6.557, 9.404, 5.422], [1.097, 9.11, 9.598], [7.66, 6.272, 5.795], [4.886, 6.066, 9.689]], "Zr": [[0.181, 7.143, 7.159], [8.529, 4.924, 1.726], [10.399, 2.107, 0.27], [1.569, 1.371, 7.69], [3.676, 8.954, 1.573], [8.871, 0.19, 8.364], [10.208, 6.808, 3.866], [0.782, 10.181, 2.605], [6.314, 1.527, 9.725], [8.778, 7.057, 9.782], [3.176, 1.274, 0.246], [6.064, 8.862, 10.036], [2.915, 7.076, 4.337], [8.084, 9.11, 2.101], [2.324, 3.856, 2.331], [3.628, 1.126, 4.495], [9.494, 1.462, 5.621], [6.49, 3.609, 4.547], [8.383, 3.939, 8.286], [5.83, 6.465, 2.715], [1.332, 6.604, 0.885], [1.472, 4.474, 9.06]]}}, "run_times": ["melt and quench on the learned potential PET-MAD-S 1.6 (with VASP's single points, to correct its pressure), 6 runs (98 to 104 atoms): 6,258 to 6,857 s each on 4 vCPUs (AMD EPYC).", "r²SCAN+rVV10 relaxation in VASP, 6 runs (98 to 104 atoms): 348 to 903 s each on 16 vCPUs (AMD EPYC, Intel Xeon).", "r²SCAN response to a field in VASP, 4 runs (98 atoms): 909 to 2,154 s each on 16 vCPUs (AMD EPYC, Intel Xeon).", "r²SCAN+rVV10 force constants in VASP, 4 runs (98 atoms): 414 to 768 s each on 16 vCPUs (AMD EPYC).", "r²SCAN+rVV10 elastic constants in VASP, 5 runs (98 to 104 atoms): 974 to 1,705 s each on 16 vCPUs (AMD EPYC, Intel Xeon).", "HSE06 levels in VASP, 4 runs (98 atoms): 174 to 329 s each on 16 vCPUs (AMD EPYC, Intel Xeon).", "r²SCAN optical spectrum in VASP, 4 runs (98 atoms): 671 to 887 s each on 16 vCPUs (AMD EPYC, Intel Xeon).", "r²SCAN+rVV10 elastic constants in VASP, with no result: 906 s on 16 vCPUs (AMD EPYC)."]}